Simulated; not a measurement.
{"formula": "NpIBr3", "space_group": "Pmma", "property": "relaxed structure and formation energy", "method": {"name": "r²SCAN+rVV10", "program": "dft", "known_error": "On compounds of Pa to Cm in our tests, with or without rVV10, it missed over 50 measured formation enthalpies by 0.07 to 0.08 eV per atom and 147 volumes by 2.2% on average."}, "notes": ["A learned potential took the relaxation's first steps, and DFT finished it. No distortion of lower symmetry was looked for, except any that an order of spins or orbitals brings, so the crystal may be unstable against one.", "The hull is built from a list of measured and predicted phases of these elements, in the same method. Most of those were relaxed by a learned potential and then loosely by DFT, which in a few left the potential's cell as it was.", "In our tests the cohesive energies of Th to Cm missed by up to 1 eV per atom.", "A label such as Br1 counts that element's sites, in the structure's order.", "Our list of phases has no other structure of this formula, so none was compared.", "A partly filled 5f shell has several states in r²SCAN, and a calculation can end in one that is up to 0.1 eV per atom above the lowest, with another gap and another ranking of the magnetic orders.", "The moments on neptunium are the spins alone, without the orbital moment, which opposes the spin and is usually as large or larger. The real moments on neptunium, and their order, may be quite different, or they may vanish.", "Neptunium has no stable isotope, so this crystal is radioactive.", "Its gap is called direct or indirect in the zone of the magnetic cell, which is twice as large as the crystal's primitive cell and folds its bands. r²SCAN puts the filled 5f levels of neptunium too high and the empty ones too low, so the real gap may be much wider than r²SCAN's, as it was by 1.5 to 2 eV in our tests of three dioxides.", "The calculation leaves out spin–orbit coupling, which may narrow its gap.", "r²SCAN+rVV10 can choose the wrong magnetic order, or give one to a crystal that really has none."], "caution": "Some of these results are doubtful; see the notes after them.", "values": {"formation_energy_eV_per_atom": -1.462, "energy_above_hull_meV_per_atom": 100, "cohesive_energy_eV_per_atom": 3.62, "band_gap_eV": 0.84, "gap_is_direct": false, "least_direct_gap_eV": 1.01, "density_g_per_cm3": 5.44, "volume_Å3_per_atom": 36.84, "magnetic_order": "antiferromagnetic", "kind_of_order_is_decided_in_this_method": false, "net_moment_μB_per_formula_unit": 0.0, "dimensions_of_bonding": 1, "is_polar": false, "nearest_neighbours_Å": {"Np–Br": 2.65, "Np–I": 2.89}, "neighbours": {"Np": "5 Br (1 at 2.65 and 4 at 2.85 Å) and 1 I at 2.89 Å [NpBr₅I octahedron, angles 83 to 97°]", "I": "1 Np at 2.89 Å", "Br1": "1 Np at 2.65 Å", "Br2": "2 Np at 2.85 Å (97° apart)"}, "lowest_mixture_of_other_formulas": [{"formula": "NpBr3", "space_group": "P6_3/m", "share_of_atoms": 0.8, "formation_energy_eV_per_atom": -1.952, "structure_is_from": "the Materials Project"}, {"formula": "I2", "share_of_atoms": 0.2}], "energy_above_that_mixture_meV_per_atom": 100}, "structure": {"cell": {"a": 9.138, "b": 4.273, "c": 9.435}, "sites": [["Np", "2e", 0.25, 0, 0.2315], ["I", "2e", 0.25, 0, 0.538], ["Br", "2e", 0.25, 0, 0.9501], ["Br", "4j", 0.0438, 0.5, 0.2315]], "relaxed_in": "r²SCAN+rVV10", "before_relaxation": {"source": "a calculated one from the Alexandria database", "space_group": "Pmma", "cell": {"a": 10.398, "b": 4.265, "c": 9.872}, "sites": [["Np", "2e", 0.25, 0, 0.2349], ["I", "2e", 0.25, 0, 0.5292], ["Br", "2e", 0.25, 0, 0.9656], ["Br", "4j", 0.0669, 0.5, 0.2368]]}}, "notes_on_the_results": {"notes": ["Through its 1 I and 5 Br, Np shares edges with 2 Np.", "The strongest bonds, judged by their lengths, form chains, and the shortest contact between those is Br–Br at 3.84 Å.", "The formation energy is relative to α-Np, solid I₂ and solid Br₂.", "Its bands and formation energy have no values with spin–orbit coupling, since the further runs for that didn't find the crystal's gap again, even without the coupling. In r²SCAN+rVV10 their gaps are 0.83 eV with it and 0.77 eV without it, on their own k-mesh.", "Its orders lie further apart than couplings of spins could put them, mostly by their fillings of the 5f orbitals, so the order is in doubt."]}, "run_times": {"relaxation_and_ground_state": ["The learned potential PET-OMat, first guess at the structure, which DFT may not use (10 atoms): 9 s on 4 vCPUs (Intel Xeon).", "r²SCAN+rVV10 single point, 12 runs (spin-polarised): from 70 s (10 atoms, 54 k-points, light settings) to 3.0 min (10 atoms, 40 k-points, light settings) on 4 vCPUs (Intel Xeon), summing to 24 min.", "r²SCAN+rVV10 single point, 8 runs (spin-polarised): from 19 s (20 atoms, 24 k-points, light settings) to 2.8 min (20 atoms, 3×3×3 k-mesh, light settings) on 16 vCPUs, summing to 9.5 min.", "r²SCAN+rVV10 relaxation, 5 runs (spin-polarised): from 2.3 min (10 atoms, 108 k-points, 5 steps) to 26 min (20 atoms, 40 k-points, 21 steps) on 16 vCPUs (Intel Xeon), summing to 41 min.", "r²SCAN+rVV10 relaxation, 2 runs (20 atoms, spin-polarised): 7.4 min (60 k-points, 2 steps) and 14 min (40 k-points, 8 steps) on 32 vCPUs (Intel Xeon).", "r²SCAN+rVV10 single point with band energies, 3 runs (20 atoms, spin-polarised): from 1.9 min (60 k-points, bands at 82 k-points) to 18 min (60 k-points, bands at 35 k-points) on 16 vCPUs, summing to 23 min.", "r²SCAN+rVV10+SOC single point with band energies (20 atoms, 20 k-points, bands at 10 k-points): 18 min on 16 vCPUs (Intel Xeon).", "Together these used 37 vCPU-hours."]}}